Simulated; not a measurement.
{"formula": "CaGa2As2", "space_group": "R-3m", "property": "point defect", "of": {"defect": "Te on As's site"}, "method": {"name": "DD-RSH-CAM supercell at one k-point, with the atoms held where r²SCAN left them after a search in PBEsol, and corrected for its size", "program": "VASP 6.6.1, with our DFT code for the band gap and the permittivities, and pydefect 0.10.1 for the correction", "known_error": "Seventeen donors' levels were 0.19 eV from measured ones on average, but the six deeper than 0.1 eV were 0.4 off and the worst 1.7."}, "notes": ["Only the nearest neighbours are listed, so longer bonds may be left out.", "A shallow level's depth isn't the hybrid's own, since the model takes its mass and permittivity from the study in r²SCAN."], "caution": "Some of these results are doubtful; see the notes after them.", "structure": {"cell": {"a": 3.987, "c": 24.966}, "sites": [["Ca", "3a", 0, 0, 0], ["Ga", "6c", 0, 0, 0.4513], ["As", "6c", 0, 0, 0.2564]], "relaxed_in": "r²SCAN", "starting_structure": "a calculated one from the Materials Project"}, "values": {"host_band_gap_eV": 0.38, "stable_charges": [1, 0], "transition_levels": [{"charges": "+1/0", "above_valence_band_eV": 0.37, "below_conduction_band_eV": 0.01, "kind": "shallow donor"}]}, "ground_state": {"method": "r²SCAN", "program": "our DFT code", "energy_above_hull_meV_per_atom": 0, "magnetic_order": "none"}, "notes_on_the_results": {"notes": ["Those differ slightly, which adds to the error of any difference between the runs, and can by itself fail a check.", "Charges from +1 to −1 were calculated, in a supercell of 50 atoms whose images lie 10.3 Å apart. There, at one mean-value k-point, away from Γ, VASP relaxed twelve defect structures with PBEsol, and then, with r²SCAN, the best at each charge that the defect held. A relaxation stops, often at its first step in the second functional, once it is predicted to gain under 4 meV more in the first or 8 meV in the second, and that gain is counted. One that runs out of steps may have up to 50 meV left. The size correction (after Kumagai and Oba) uses a static permittivity of 16.5 to 19.5 by axis, from our DFT code's perturbation theory with r²SCAN. That functional gives this crystal a direct gap of only 0.23 eV, so the permittivity is a rough one, from a coarse k-mesh that avoids the points of high symmetry.", "VASP then ran DD-RSH-CAM on three of the defect's structures and on the perfect cell, with the atoms held. Those are the states that were stable in r²SCAN or might become so, and the hybrid hasn't tested any other charge. The valence-band top is the perfect cell's highest level, moved by r²SCAN's step from its k-point to the true top, and the gap of 0.4 eV is DD-RSH-CAM's by our DFT code. DD-RSH-CAM's share of exact exchange falls from 100% at short range to 8% at long range, which is the inverse of the crystal's electronic permittivity, and is half way between at 0.4 Å.", "As the Fermi level rises through the gap, the defect's charge goes from +1 to 0. (+1/0) is shallow: no deeper state of its electron was found, and a hydrogen-like model with a calculated band mass of 0.23 free-electron masses binds it by roughly 0.01 eV. No negative state was found to be stable in the gap (though the crossing (+1/−1) lies only 0.18 eV inside the conduction band).", "Counting from the valence-band top, the study from r²SCAN's energies, in HSE06's gap of 0.4 eV, has (+1/0) shallow, about 0.01 eV from the conduction-band bottom by a hydrogen-like model.", "At a charge of +1, it has 3 Ga at 2.75 Å and 3 Ca at 3.18 Å, where As had 3 Ga at 2.52 Å and 3 Ca at 3.00 Å.", "In DD-RSH-CAM some of the charge is in a band at a charge of 0, so that state is left out.", "These further numbers aren't settled. A state at a charge of 0 isn't counted, since some of the charge is in a band. If it is counted, then by DD-RSH-CAM's own states, at +1, 0 and −1, (+1/0) lies 0.28 eV inside the conduction band. The energy of so spread an electron depends on the cell. At its one k-point, the perfect crystal's lowest empty level lies 0.60 eV above the conduction-band bottom, and the electron gains up to 0.14 eV by exchange with itself.", "Another form of this crystal is 2 meV per atom lower, so this one may be unstable to a distortion that this supercell can't hold.", "The remaining notes are on the crystal's structure and ground state.", "In r²SCAN, a gap as narrow as this crystal's is often half the real one, or less."]}, "run_times": {"this_property": ["Our DFT code, r²SCAN DFPT permittivity and Born charges with their ground state (5 atoms, 392 k-points, further k-points of its own for the field's response): 47 s on 16 vCPUs (AMD EPYC).", "Our DFT code, RPA@r²SCAN dielectric matrix at one q-point with its ground state (5 atoms, 4 k-points, 1,029 empty bands, 150 eV screening cutoff): 9 s on 16 vCPUs (AMD EPYC).", "Our DFT code, DD-RSH-CAM single point (5 atoms, 196 k-points): 32 s on 16 vCPUs (AMD EPYC).", "Our DFT code, DD-RSH-CAM's screened stand-in single point with band energies, 2 runs (5 atoms, 196 k-points, bands at 3 k-points): 56 to 62 s each on 16 vCPUs (AMD EPYC).", "Our DFT code, r²SCAN single point (5 atoms, 100 k-points): 5 s on 4 vCPUs (Intel Xeon 6975P-C).", "Our DFT code, HSE06 single point with band energies, 2 runs (5 atoms, 196 k-points, bands at 3 k-points): 32 to 47 s each on 16 vCPUs (AMD EPYC).", "Our DFT code, r²SCAN single point with band energies (5 atoms, 200 k-points, bands at 4 k-points): 8 s on 4 vCPUs (AMD EPYC 9R45).", "Our DFT code, r²SCAN DFPT permittivity and Born charges with their ground state (5 atoms, 100 k-points): 3.2 min on 4 vCPUs (Intel Xeon 6975P-C).", "Our DFT code, r²SCAN DFPT Γ-point phonons with their ground state (5 atoms, 100 k-points): 12 min on 4 vCPUs (AMD EPYC 7R32).", "pydefect, finite-size charge corrections, 13 runs: 2 to 3 s each on 4 vCPUs, summing to 36 s.", "Its runs, timed or not, include those on the perfect crystal, and the semilocal search for the defect's structures."]}}